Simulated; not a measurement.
{"formula": "LaAu6Ga4", "space_group": "P-6m2", "property": "orbital make-up of the electronic states", "method": {"name": "r²SCAN, with Löwdin's projections of the states", "program": "our DFT code", "known_error": "In our tests on 61 crystals, our DFT code and VASP agreed within 0.05 eV on a centre and 1 point on a share nine times in ten, but another choice of orbitals often changes a share by 10 to 60% of itself, and typically moves a centre by 0.1 eV, or by 0.3 for an early metal's d and 0.7 for a metal's p."}, "notes": ["Our DFT code projects the states on free atoms' orbitals, made orthogonal by Löwdin's method, and our own script averages over energy, so counts and shares are approximate.", "A shell's centre is the mean energy of the middle 80% of its filled states, over all its element's atoms, and its marks are the means around their 10% and 90% points. Its count includes its share of the bonds, so a formally empty shell has one too.", "Energies are from the Fermi level, and states are counted down to −12 eV, or −17 for La 5d, Ga 4s and Ga 4p. A shell may have gaps between its marks, so its centre is a mean and needn't be a level. Weight in a distant band can pull a mark far out, and the centre too.", "Densities of states are of both spins, and are converged to about 5%, except beside narrow peaks and in dips. Those at the Fermi level are averaged over about 0.1 eV, so beside a steep edge they take in its tail.", "The rest of the states lies in shells that aren't named, such as most elements' outer s, or in no orbital, as between the atoms. Most metals' empty p shells aren't projected on, so their neighbours' counts and shares take in part of that weight.", "The d shell of La is wide enough to take in part of the neighbours' states, so its weight in the filled states and at the Fermi level can be too high.", "The f shell of La is empty in the free atom, so its count is mixed in from other states, and its weight in the filled states and at the Fermi level depends much on the projection.", "These states are calculated without spin–orbit coupling, which would split Au 5d."], "values": {"filled_shells": {"La 5d": {"electrons_per_atom": 2.2, "centre_eV": -2.65, "lower_mark_eV": -7.1, "upper_mark_eV": -0.3}, "La 4f": {"electrons_per_atom": 0.2, "centre_eV": -2.22, "lower_mark_eV": -5.6, "upper_mark_eV": -0.2}, "Au 5d": {"electrons_per_atom": 9.6, "centre_eV": -5.03, "lower_mark_eV": -6.5, "upper_mark_eV": -3.5}, "Ga 4s": {"electrons_per_atom": 1.3, "centre_eV": -6.86, "lower_mark_eV": -9.8, "upper_mark_eV": -1.5}, "Ga 4p": {"electrons_per_atom": 2.4, "centre_eV": -3.91, "lower_mark_eV": -7.7, "upper_mark_eV": -0.6}}, "states_at_the_fermi_level_per_eV_per_atom": 0.35, "mean_states_per_eV_per_atom_in_ranges_from_the_fermi_level": {"−1.5 to 0 eV": 0.37, "−0.3 to 0 eV": 0.39, "0 to 0.3 eV": 0.31, "0 to 1.5 eV": 0.32}, "shares_at_the_fermi_level_percent": {"Ga 4p": 37, "La 5d": 22, "Au 5d": 16, "Ga 4s": 8, "La 4f": 2, "the rest": 15}, "states_at_the_fermi_level_per_eV_per_atom_of_its_element": {"La 5d": 0.85, "La 4f": 0.089, "Au 5d": 0.1, "Ga 4s": 0.074, "Ga 4p": 0.36}}, "structure": {"cell": {"a": 7.422, "c": 4.309}, "sites": [["La", "1a", 0, 0, 0], ["Au", "3j", 0.5359, 0.4641, 0], ["Au", "3k", 0.1972, 0.8028, 0.5], ["Ga", "1c", "1/3", "2/3", 0], ["Ga", "3k", 0.7998, 0.2002, 0.5]], "relaxed_in": "r²SCAN", "starting_structure": "a calculated one from the Alexandria database"}, "ground_state": {"method": "r²SCAN", "program": "our DFT code", "energy_above_hull_meV_per_atom": 9, "magnetic_order": "none"}, "notes_on_the_results": {"notes": ["Within 1.5 eV of the Fermi level the density of states, per eV and atom and averaged over about 0.1 eV, is highest (0.52) at the upper end of that range. Within 1.5 eV of the Fermi level it is lowest (0.21) at +0.65 eV."]}, "run_times": {"this_property": ["Our DFT code, r²SCAN single point with density of states (11 atoms, 288 k-points, 1,500-point k-mesh for the density of states): 32 s on 16 vCPUs (AMD EPYC)."]}}